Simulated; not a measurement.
{"formula": "Hf3CrPt12", "space_group": "P4/mmm", "property": "Bader charges", "method": {"name": "r²SCAN, with Bader's analysis of the density", "program": "our DFT code", "known_error": "In our tests on over 100 crystals, our DFT code's and VASP's mean charges of an element differed by 0.01 e in the median, and by about 0.3 e at most, in perchlorates, where our DFT code's match a calculation with all the electrons."}, "notes": ["Sites are numbered by element in the order of the structure's list, and are given only where an element's atoms differ by 0.05 e or more.", "A Bader charge is not an oxidation state: in a salt it's usually smaller, and in an alloy it also counts how the atoms share the space.", "Our own script averages the atoms' charges, and gives any maximum of the density on a bond between two like atoms of a non-metal or metalloid to those atoms.", "Electrons between the atoms, as in an electride, count as an atom's unless the density has a maximum there.", "The values leave out spin–orbit coupling.", "The remaining notes are on the crystal's structure and ground state.", "r²SCAN puts the magnetic metals Cr, Fe and Co too low in energy beside many of their compounds, so one that has been made can seem unstable, most of all where that element is among its competing phases.", "r²SCAN can give a metal moments that are too large, or that the real one lacks, and can choose the wrong order."], "caution": "The crystal's structure or ground state is in some doubt; see the notes after the results.", "values": {"mean_charges_e": {"Hf": 2.0, "Cr": 1.14, "Pt": -0.59}, "charges_of_unlike_sites_e": {"Pt1": -0.66, "Pt2": -0.44, "Pt3": -0.64, "Pt4": -0.64, "Pt5": -0.55}, "mean_basin_volumes_Å3": {"Hf": 11.3, "Cr": 10.0, "Pt": 17.4}}, "structure": {"cell": {"a": 3.986, "c": 15.913}, "sites": [["Hf", "1a", 0, 0, 0], ["Hf", "2g", 0, 0, 0.2555], ["Cr", "1b", 0, 0, 0.5], ["Pt", "1c", 0.5, 0.5, 0], ["Pt", "1d", 0.5, 0.5, 0.5], ["Pt", "2h", 0.5, 0.5, 0.2512], ["Pt", "4i", 0, 0.5, 0.1259], ["Pt", "4i", 0, 0.5, 0.377]], "relaxed_in": "r²SCAN", "starting_structure": "a calculated one from the Alexandria database"}, "ground_state": {"method": "r²SCAN", "program": "our DFT code", "energy_above_hull_meV_per_atom": 1, "magnetic_order": "ferromagnetic", "kind_of_order_is_decided_in_this_method": false}, "notes_on_the_results": {"notes": ["The remaining notes are on the crystal's structure and ground state.", "The magnetic order is undecided, since the lowest states are too close to rank with confidence."]}, "run_times": {"this_property": ["Our DFT code, r²SCAN single point with Bader charges (16 atoms, 1,152 k-points, spin-polarised): 2.1 min on 16 vCPUs (AMD EPYC)."]}}